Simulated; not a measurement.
{"formula": "Sr3NAt3", "space_group": "C2/m", "property": "electric field gradients and quadrupole couplings", "method": {"name": "r²SCAN+rVV10", "program": "dft", "known_error": "In our tests on 74 crystals, 83 quadrupole couplings of various elements lay typically 10% from the measured ones, and within 25% four times in five, though small ones can be far off."}, "notes": ["The gradients are for atoms at rest. Vzz is the tensor's principal value of largest size. A coupling is the size of eQVzz/h, for the isotope's tabulated quadrupole moment Q (Stone, IAEA, INDC(NDS)-0833, 2021). A site's number counts its element's sites in the structure's order.", "Spin–orbit coupling is left out, which can move the gradients at and beside At. In our tests it moved some heavy elements' by next to nothing, and Bi's in Bi₂Se₃ by over half.", "We haven't compared a gradient at At1, At2 and At3 with measurement, so the known error doesn't cover it.", "The remaining notes are on the crystal's structure and ground state.", "Nearly all the compounds of At from which the hull is built are copies of like elements' compounds, so a missing competing phase is likelier than usual.", "Spin–orbit coupling, left out unless a result names it, is strong in At. In our r²SCAN tests it raised four astatides' formation energies by 0.2 eV per At atom, lowered KAtF₄'s by as much, and narrowed the astatides' gaps by up to 0.9 eV.", "The gap in r²SCAN+rVV10 is typically 20 to 30% too narrow, by our tests."], "caution": "Some of these results are doubtful; see the notes after them.", "structure": {"cell": {"a": 9.292, "b": 13.994, "c": 8.336, "beta": 104.08}, "sites": [["Sr", "4i", 0.0928, 0, 0.3491], ["Sr", "8j", 0.213, 0.3663, 0.2305], ["N", "4i", 0.1663, 0, 0.647], ["At", "4g", 0, 0.1755, 0], ["At", "4h", 0, 0.2667, 0.5], ["At", "4i", 0.3798, 0, 0.1573]], "relaxed_in": "r²SCAN+rVV10", "starting_structure": "a guess, made by putting other elements into another crystal's structure, with its cell estimated from like compounds, by learned potentials and a fit to DFT's volumes"}, "values": {"sites": {"Sr1": {"Vzz_1e21_V_per_m2": 13.9, "asymmetry": 0.17, "isotope": "87Sr", "quadrupole_coupling_size_MHz": 103, "highest_NQR_line_MHz": 17.1}, "Sr2": {"Vzz_1e21_V_per_m2": -12.2, "asymmetry": 0.09, "isotope": "87Sr", "quadrupole_coupling_size_MHz": 90.1, "highest_NQR_line_MHz": 15.0}, "N": {"Vzz_1e21_V_per_m2": 1.65, "asymmetry": 0.27, "Vzz_axis": "at 88° to its shortest bond (to Sr)", "isotope": "14N", "quadrupole_coupling_size_MHz": 0.815, "highest_NQR_line_MHz": 0.666}, "At1": {"Vzz_1e21_V_per_m2": 7.86, "asymmetry": 0.31}, "At2": {"Vzz_1e21_V_per_m2": 18.5, "asymmetry": 0.45}, "At3": {"Vzz_1e21_V_per_m2": 5.41, "asymmetry": 0.84}}}, "ground_state": {"method": "r²SCAN+rVV10", "program": "dft", "energy_above_hull_meV_per_atom": 0, "magnetic_order": "none"}, "notes_on_the_results": {"notes": ["By Löwdin's projections, N's p orbital along the axis of Vzz holds 1.39 electrons, and the two across it 1.42 each on average. These counts move charge from anions to cations, so they compare only between sites with like neighbours, and to about 0.03 electron. In our tests an imbalance of under 0.2 electron followed the gradient poorly.", "Where the asymmetry is near 1, Vzz's sign and axis say little."]}, "run_times": {"this_property": ["r²SCAN+rVV10 single point with electric field gradients (14 atoms, 80 k-points): 20 s on 16 vCPUs (Intel Xeon).", "r²SCAN+rVV10 single point (14 atoms, 80 k-points): 40 s on 16 vCPUs (Intel Xeon).", "Together these used 16 vCPU-minutes."]}}